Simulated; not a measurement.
{"formula": "K4Ac3PuS8", "space_group": "R-3m", "property": "refractive index and optical absorption", "method": {"name": "r²SCAN+rVV10 by independent particles, moved to HSE06's gap, without excitons, local fields, phonons or spin–orbit coupling", "program": "dft", "known_error": "We have no test on magnets, and in our tests on 54 other crystals with direct gaps over 1.2 eV, it missed the refractive index measured below the gap by 3% on average."}, "notes": ["Spin–orbit coupling, which is left out, splits a partly filled f shell, and may change the gap and this spectrum markedly.", "The onsets share the error of HSE06's gap. We have no test on such magnets, and in our tests on four magnetic dioxides of actinides HSE06 missed the measured gap by 0.3 eV on average.", "Coordinates of k are in the reciprocal axes of the conventional cell.", "The remaining notes are on the crystal's structure and ground state.", "A partly filled 5f shell has several states in r²SCAN, and a calculation can end in one that is up to 0.1 eV per atom above the lowest, with another gap and another ranking of the magnetic orders.", "r²SCAN puts the filled 5f levels of plutonium too high and the empty ones too low, so the real gap may be much wider than r²SCAN's.", "With spin–orbit coupling a gap in r²SCAN+rVV10 is usually too narrow, so it needn't be nearer the real one than the gap without.", "r²SCAN+rVV10 can choose the wrong magnetic order, or give one to a crystal that really has none."], "caution": "Some of these results are doubtful; see the notes after them.", "structure": {"cell": {"a": 8.691, "c": 21.826}, "sites": [["K", "3a", 0, 0, 0], ["K", "9e", 0.5, 0, 0], ["Ac", "9d", 0.5, 0, 0.5], ["Pu", "3b", 0, 0, 0.5], ["S", "6c", 0, 0, 0.2404], ["S", "18h", 0.1603, 0.8397, 0.5711]], "relaxed_in": "r²SCAN+rVV10", "starting_structure": "a calculated one from the Alexandria database"}, "values": {"refractive_index_at_long_wavelengths": 2.0, "electronic_permittivity": 4.0, "refractive_index_at_589_nm": 2.06, "refractive_index_at_589_nm_by_polarisation": {"across c": 2.1, "along c": 1.98}, "birefringence_at_long_wavelengths": 0.103, "birefringence_at_589_nm": 0.121, "abbe_number": 24, "onset_of_direct_absorption_at_1_per_μm_eV": 3.16, "onset_above_band_gap_eV": 0.32, "onset_of_direct_absorption_at_10_per_μm_eV": 4.47, "direct_absorption_at_589_nm_per_μm": 0, "efficiency_of_an_ideal_solar_cell_0.5_μm_thick_by_direct_absorption_percent": 1.7}, "ground_state": {"method": "r²SCAN+rVV10", "program": "dft", "energy_above_hull_meV_per_atom": 11, "magnetic_order": "ferromagnetic", "kind_of_order_is_decided_in_this_method": false}, "notes_on_the_results": {"notes": ["Every transition is moved up by 1.84 eV, which makes the least direct gap 2.84 eV, as in HSE06. That is also its band gap. The calculated cell is nearly 4 copies of a smaller one, whose bands it folds together, so the least direct gap here may be an indirect gap of that smaller cell.", "The transition across r²SCAN+rVV10's least direct gap, at a point near k = (0.29, 0.29, 0) in this cell's folded zone, is forbidden or nearly so: its Kane energy 2|p|²/m is under 0.01 eV. No transition at that point up to 3.0 eV higher has a mean Kane energy of 1 eV.", "Direct absorption that is under 1 per μm, but can still matter in a thick piece, begins at the least direct gap of 2.84 eV.", "Some polarisation reaches 1 per μm at 3.15 eV, but from 3.25 to 3.48 eV none does, and only at 3.94 eV do they all. By axis, it is first reached at 3.16 eV across c and 3.72 eV along c. In between, the strongest absorption falls back to 0.04 per μm, at 3.36 eV.", "Up to 10 eV, the mean ε₂, smoothed by 0.1 eV, has peaks of 1.0 at 4.5 eV, 4.1 at 6.3 eV and 6.9 at 8.7 eV.", "Sunlight (AM1.5G) offers 2.8 mA/cm² above the band gap of 2.84 eV, of which a film 500 nm thick on a mirror, with no reflection at its front, absorbs 0.7. With only the radiative loss of a perfect absorber with that gap, a film's efficiency would be 1.7%. That is as uncertain as the absorption near the edge.", "The shift exceeds the gap that it corrects, so the strength of the absorption near the edge is uncertain. Where that absorption is strong, the index is uncertain too, even at long wavelengths. In a magnet one shift for all transitions is crude, and those within an ion's own shell, which colour many such crystals, are missing. Its magnetic order, with its orbitals, has less symmetry than the given structure, and so adds to any difference between polarisations. Domains, or warmth, would average that part out. With Pu, spin–orbit coupling could lower the edge by anything from almost nothing to about 1.2 eV, and no value from this spectrum is corrected for that. If p, d or f levels of Pu form a band edge, spin–orbit coupling mixes them, which can brighten a weak or forbidden transition, though not one that parity forbids, and can shrink the spread between polarisations. r²SCAN+rVV10 misplaces the f levels of Pu, so the transitions from or to them are unreliable.", "The order of its spins splits polarisations that the given structure makes alike, so the spread of the onsets is unsure, and the birefringence may owe something to that order.", "A weaker band lies below the main absorption, and the onset at 1 per μm may be either's.", "The remaining notes are on the crystal's structure and ground state.", "The ground state's moments on plutonium are the spins alone, without the orbital moments that spin–orbit coupling brings. The real moments on plutonium, and their order, may be quite different, or they may vanish.", "The magnetic order is undecided, since the lowest states are too close to rank with confidence."]}, "run_times": {"this_property": ["HSE06 single point with band energies, 2 runs (16 atoms, 16 k-points, bands at 4 k-points, spin-polarised): 7.0 to 7.5 min each on 32 vCPUs (Intel Xeon).", "PBEsol+U single point, 2 runs (16 atoms, 9 k-points, spin-polarised): 29 to 56 s each on 4 vCPUs (Intel Xeon).", "PBEsol+U search for the lowest filling of the orbitals (16 atoms, 9 k-points, spin-polarised, light settings): 2.0 min on 4 vCPUs (Intel Xeon).", "r²SCAN+rVV10 single point with independent-particle optics, 2 runs (16 atoms, 100 k-points, spin-polarised): 2.4 min (1 k-point for the optics, 74 empty bands) and 21 min (132 empty bands, k·p interpolation between the k-points) on 16 vCPUs (Intel Xeon).", "Together these used 14 vCPU-hours."]}}